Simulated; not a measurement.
{"formula": "NiGa2Cl8", "space_group": "C2/c", "property": "lattice thermal conductivity", "of": {"temperature_K": 300}, "method": {"name": "the phonons' Boltzmann equation with three-phonon, four-phonon and isotope scattering but none by spins, and wave-like tunnelling between branches, on forces from r²SCAN+U+rVV10", "program": "The DFT code, phono3py 4.13 and FourPhonon 1.3, with our own scripts for the force constants", "known_error": "In our test of r²SCAN+rVV10 near 300 K on 14 crystals of layers or chains, and none of molecules, it was typically a factor of 1.4 from the measured value, and mostly too high. None of those was a metal or a magnet, or held hydrogen."}, "notes": ["The crystal is taken as perfectly ordered, and any mixing of its elements on one kind of site, as in a solid solution, would usually lower the conductivity, and greatly if their masses differ widely.", "The conductivity is a mean over directions, for the perfect lattice as it is at 0 K, whether or not that survives to this temperature.", "The force constants were fitted to the forces in 70 randomly displaced supercells, with Born charges found by perturbation theory with PBEsol+U, on the crystal as relaxed in that, with a U of 6.2 eV on Ni.", "The forces are those of the antiferromagnetic state that was calculated, at 0 K. Heat that the spins carry is left out, and so is their scattering of phonons. That scattering would lower the lattice's part, above all where the spins are disordered. In our test at 300 K, MnF₂, MnO and MnTe, and NiO and Fe₂O₃ with a U, came out at 0.7 to 1.4 times their measured conductivities, but Cr₂O₃ at 3.4 times.", "The strongest bonds set the cubic forces' share, which says little of a loosely held atom.", "The carriers' medians are weighted by the heat that each mode carries, and that of the free path needn't be the product of the other two. These medians follow whichever modes still carry the heat, so more scattering can raise them.", "The carriers' speed along a direction is only its part that way, and the figures that name no direction are of the mean.", "Branches are counted from the lowest at each wavevector.", "The phonons' mesh has 270 wavevectors, and a listed mode's share of the heat is that of all its equivalent wavevectors together. The modes nearest Γ also stand for the longer waves that the mesh misses, so their shares, and those of the lowest frequencies, depend on the mesh. The four-phonon rates are sampled at random, so the lifetime and share of a mode that is scattered mostly that way can be far off.", "Tunnelling between branches is in the conductivity, and is left out of the shares of the heat and of the medians.", "An element's sites are numbered in the order in which the structure lists them.", "The heat capacity and the diffusivity too are the vibrations' alone.", "Wavevectors q are in the reciprocal axes of the conventional cell.", "The remaining notes are on the crystal's structure and ground state.", "In our tests on five chlorides and bromides, the gap in r²SCAN with a U was up to 1.5 eV too narrow.", "r²SCAN+U+rVV10 can choose the wrong magnetic order, or give one to a crystal that really has none."], "caution": "The crystal's structure or ground state is in some doubt; see the notes after the results.", "structure": {"cell": {"a": 16.853, "b": 7.423, "c": 11.56, "beta": 131.81}, "sites": [["Ni", "4e", 0, -0.0078, 0.25], ["Ga", "8f", 0.0881, 0.2533, 0.5358], ["Cl", "8f", 0.0735, 0.223, 0.1963], ["Cl", "8f", 0.0866, 0.248, 0.725], ["Cl", "8f", 0.1557, 0.0057, 0.5227], ["Cl", "8f", 0.1654, 0.4938, 0.5565]], "relaxed_in": "r²SCAN+U+rVV10 (U = 2.4 eV on Ni)", "starting_structure": "a calculated one from the Materials Project"}, "values": {"conductivity_W_per_m_K": 0.89, "conductivity_by_axis_W_per_m_K": {"a": 1.0, "b": 0.54, "c": 1.8}, "principal_conductivities_W_per_m_K": [0.38, 0.54, 1.8], "isotopically_pure_conductivity_W_per_m_K": 0.9, "conductivity_in_100_nm_grains_W_per_m_K": 0.77, "conductivity_by_axis_within_one_100_nm_grain_W_per_m_K": {"a": 0.87, "b": 0.46, "c": 1.5}, "frequency_below_which_heat_is_carried_in_100_nm_grains_cm-1": {"50%": 35, "90%": 117}, "percent_of_heat_by_the_lowest_three_branches_in_100_nm_grains": 62, "lattice_thermal_diffusivity_mm2_per_s": 0.58, "isochoric_heat_capacity_MJ_per_m3_K": 1.55, "heat_carriers": {"median_free_path_nm": 11, "median_speed_km_per_s": 1.7, "median_lifetime_ps": 6.1, "percent_of_heat_capacity_that_carries_half_the_heat": 1.2}, "heat_carriers_along_the_best_direction": {"median_speed_km_per_s": 1.6, "median_lifetime_ps": 5.1, "percent_of_heat_capacity_that_carries_half_the_heat": 0.89}, "heat_carriers_along_the_worst_direction": {"median_speed_km_per_s": 0.98, "median_lifetime_ps": 6.9, "percent_of_heat_capacity_that_carries_half_the_heat": 0.45}, "frequency_below_which_heat_is_carried_cm-1": {"50%": 30, "90%": 100}, "percent_of_heat_by_frequency_cm-1": {"0 to 20": 20, "20 to 40": 45, "40 to 60": 18, "60 to 80": 6, "80 to 100": 2, "100 to 120": 2, "120 to 140": 2, "140 to 160": 3, "over 160": 4}, "percent_of_heat_by_branch": {"1": 19, "2": 21, "3": 27, "4": 3, "5": 10, "6": 2, "7 to 66": 18}, "modes_that_carry_the_most_heat": [{"branch": 3, "at": "q = (1/3, 0, −1/5)", "equivalent_wavevectors": 2, "frequency_cm-1": 26, "speed_km_per_s": 3.9, "lifetime_ps": 15, "percent_of_heat": 3.4}, {"branch": 3, "at": "q = (0, 0, 1/5)", "equivalent_wavevectors": 2, "frequency_cm-1": 25, "speed_km_per_s": 3.6, "lifetime_ps": 16, "percent_of_heat": 3.4}, {"branch": 3, "at": "q = (0, 1/9, 1/5)", "equivalent_wavevectors": 4, "frequency_cm-1": 28, "speed_km_per_s": 3.4, "lifetime_ps": 11, "percent_of_heat": 3.3}, {"branch": 3, "at": "q = (1/3, 1/9, −1/5)", "equivalent_wavevectors": 4, "frequency_cm-1": 29, "speed_km_per_s": 3.6, "lifetime_ps": 9.1, "percent_of_heat": 2.8}, {"branch": 2, "at": "q = (0, 1/9, 0)", "equivalent_wavevectors": 2, "frequency_cm-1": 10, "speed_km_per_s": 1.9, "lifetime_ps": 54, "percent_of_heat": 1.9}, {"branch": 3, "at": "q = (0, 1/9, 0)", "equivalent_wavevectors": 2, "frequency_cm-1": 11, "speed_km_per_s": 2.2, "lifetime_ps": 34, "percent_of_heat": 1.6}, {"branch": 2, "at": "q = (1/3, 0, −1/5)", "equivalent_wavevectors": 2, "frequency_cm-1": 13, "speed_km_per_s": 2.0, "lifetime_ps": 27, "percent_of_heat": 1.5}, {"branch": 1, "at": "q = (0, 1/9, 1/5)", "equivalent_wavevectors": 4, "frequency_cm-1": 14, "speed_km_per_s": 1.8, "lifetime_ps": 19, "percent_of_heat": 1.5}], "heat_capacity_weighted_anharmonic_linewidth_percent_of_frequency": 3.1, "cubic_forces_at_classical_thermal_displacements_percent_of_harmonic": 20, "four_phonon_percent_of_heat_carrying_phonons_scattering": 16, "tunnelling_percent_of_conductivity": 16}, "ground_state": {"method": "r²SCAN+U+rVV10", "program": "dft", "energy_above_hull_meV_per_atom": 0, "magnetic_order": "antiferromagnetic", "kind_of_order_is_decided_in_this_method": false}, "notes_on_the_results": {"notes": ["The direction of the lowest principal value lies 1° from the normal to b and c.", "Across weak bonds the value is the least sure: in three layered crystals, other random supercells moved it by 11 to 24%, and the ratio of the best direction to the worst by up to 37%. The middle principal value, 0.54, may be too high, since 21% of it is tunnelling between modes, which this method overestimates across weakly bound chains or molecules.", "The conductivity would be 17% higher without four-phonon scattering, and 1% lower in the relaxation-time approximation.", "Our own correction for the longest sound waves, which phono3py's mesh samples poorly, gives 11% of the conductivity.", "The grains' walls are taken to scatter every phonon. The conductivity in grains includes 0.15 W/(m K) of tunnelling, which was calculated again with the walls' scattering added to the modes' widths. The values by axis within one grain include tunnelling.", "Tunnelling isn't calculated again for the mean values without four-phonon scattering and with one isotope of each element, but is held at 0.15 W/(m K).", "By the fitted force constants, the lowest optical mode at Γ is 55 cm⁻¹, with 67% of its kinetic energy on Cl (23% on Cl3 and 21% on Cl4), 21% on Ni and 12% on Ga; and the lowest mode of the waves that double the cell, at the zone-boundary point q = (1, 0, 0), is 22 cm⁻¹, moving the atoms mostly along b, with 58% of its kinetic energy on Cl (16% on Cl3 and 15% on Cl4), 30% on Ga and 12% on Ni. Under 40 cm⁻¹ the fit can be off by tens of cm⁻¹, and can hide a weak instability. A mode can be low because its atoms are heavy, so these shares needn't show which atom is held most loosely.", "A separate calculation of its harmonic spectrum, by frozen waves, found no imaginary mode at its own wavevectors.", "The remaining notes are on the crystal's structure and ground state.", "The magnetic order is undecided, since the lowest states are too close to rank with confidence."]}, "run_times": {"this_property": ["Drawing of randomly displaced supercells: 2 s on 4 vCPUs (AMD EPYC).", "r²SCAN+U+rVV10 single point, 74 runs (spin-polarised): from 13 s (66 atoms, 2 k-points) to 92 s (110 atoms, 4 k-points) on 16 vCPUs (AMD EPYC), summing to 38 min.", "PBEsol+U single point (22 atoms, 18 k-points, spin-polarised): 37 s on 4 vCPUs (Intel Xeon).", "PBEsol+U relaxation, 3 runs (22 atoms, spin-polarised): from 13 s (18 k-points, 2 steps) to 19 s (72 k-points, 2 steps) on 16 vCPUs (AMD EPYC), summing to 51 s.", "PBEsol+U single point with band energies, 2 runs (22 atoms, 72 k-points, spin-polarised): 44 s (bands at 47 k-points) and 55 s (bands at 57 k-points) on 16 vCPUs (AMD EPYC).", "PBEsol+U DFPT permittivity and Born charges with their ground state (22 atoms, 18 k-points, further k-points of its own for the field's response, spin-polarised): 65 s on 16 vCPUs (AMD EPYC).", "phono3py and FourPhonon, phonon Boltzmann transport with three-phonon scattering and randomly sampled four-phonon processes, after a fit of force constants to given forces (22 atoms, 270 three-phonon q-points): 5.8 min on 16 vCPUs (AMD EPYC).", "Together these used 13 vCPU-hours."]}}